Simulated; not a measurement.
{"formula": "Au5Ge", "space_group": "C2", "property": "relaxed structure and formation energy", "method": {"name": "r²SCAN", "program": "dft", "known_error": "On alloys and other crystals with few anions or none in our tests, it missed measured formation enthalpies by 0.05 eV per atom and volumes by 1.5% on average. Its competing phases and elements may have used any of our builds. Put on one zero, their energies agreed within 0.13 meV per atom in nine of ten, but about one magnetic run in fifty ended in another state."}, "notes": ["A learned potential took the relaxation's first steps, and DFT finished it. No distortion of lower symmetry was looked for, except any that an order of spins or orbitals brings, so the crystal may be unstable against one.", "The values with spin–orbit coupling rest on a further run, with no atom moved. All the others leave it out.", "The hull is built from a list of measured and predicted phases of these elements, in the same method. Most of those were relaxed by a learned potential and then loosely by DFT, which in a few left the potential's cell as it was.", "In our tests the cohesive energies of 22 transition metals missed by 0.4 eV per atom on average, and a compound carries its elements' errors in proportion.", "The states at the Fermi level are averaged over about 0.1 eV.", "A label such as Au1 counts that element's sites, in the structure's order.", "The formation energy is relative to fcc Au and diamond Ge."], "values": {"formation_energy_eV_per_atom": 0.086, "energy_above_hull_meV_per_atom": 86, "cohesive_energy_eV_per_atom": 3.41, "band_gap_eV": 0.0, "states_at_fermi_level_per_eV_per_atom": 0.27, "unenhanced_sommerfeld_coefficient_mJ_per_K2_per_mol_of_atoms": 0.65, "density_g_per_cm3": 16.6, "volume_Å3_per_atom": 17.63, "magnetic_order": "none", "formation_energy_with_spin_orbit_eV_per_atom": 0.086, "band_gap_with_spin_orbit_eV": 0.0, "states_at_fermi_level_with_spin_orbit_per_eV_per_atom": 0.28, "dimensions_of_bonding": 3, "is_polar": true, "nearest_neighbours_Å": {"Au–Ge": 2.81, "Au–Au": 2.88}, "neighbours": {"Au1": "10 Au at 2.88 to 2.97 Å and 2 Ge at 2.97 Å [anticuboctahedron]", "Au2": "10 Au at 2.88 to 2.97 Å and 2 Ge at 2.89 and 2.97 Å [anticuboctahedron]", "Au3": "3 Ge (1 at 2.81, 1 at 2.87 and 1 at 3.03 Å) and 9 Au at 2.90 to 2.97 Å [anticuboctahedron]", "Ge": "12 Au at 2.81 to 3.03 Å [anticuboctahedron]"}, "lowest_mixture_of_other_formulas": [{"formula": "Au", "share_of_atoms": 0.833}, {"formula": "Ge", "share_of_atoms": 0.167}], "energy_above_that_mixture_meV_per_atom": 86}, "structure": {"cell": {"a": 8.644, "b": 5.071, "c": 5.615, "beta": 120.73}, "sites": [["Au", "2a", 0, 0, 0], ["Au", "4c", 0.167, 0.5028, 1.0016], ["Au", "4c", 0.1705, 0.6667, 0.5065], ["Ge", "2b", 0, 0.1918, 0.5]], "relaxed_in": "r²SCAN", "before_relaxation": {"source": "a calculated one from the Alexandria database", "space_group": "C2", "cell": {"a": 8.823, "b": 5.102, "c": 5.619, "beta": 120.38}, "sites": [["Au", "2a", 0, 0, 0], ["Au", "4c", 0.1652, 0.5025, 0.9984], ["Au", "4c", 0.1692, 0.6627, 0.5061], ["Ge", "2b", 0, 0.1623, 0.5]]}}, "notes_on_the_results": {"notes": ["Another structure of this formula, one built by analogy in space group R32, lies 1 meV per atom above the crystal, which counts as a tie, and has nearly the same volume.", "No lower state came from starting with parallel or opposed spins."]}, "run_times": {"relaxation_and_ground_state": ["The learned potential PET-MAD, first guess at the structure, which DFT may not use (6 atoms): 15 s on 4 vCPUs (AMD EPYC).", "r²SCAN single point, 8 runs (6 atoms): from 12 s (336 k-points, light settings) to 29 s (294 k-points, spin-polarised, light settings) on 4 vCPUs (AMD EPYC), summing to 2.5 min.", "r²SCAN single point, 4 runs (12 atoms, spin-polarised, light settings): from 14 s (147 k-points) to 27 s (168 k-points) on 16 vCPUs (AMD EPYC), summing to 76 s.", "r²SCAN relaxation, 2 runs (6 atoms): 24 s (384 k-points, 10 steps) and 36 s (900 k-points, 8 steps) on 16 vCPUs (AMD EPYC).", "r²SCAN single point with band energies (6 atoms, 420 k-points, bands at 581 k-points): 23 s on 16 vCPUs (AMD EPYC).", "r²SCAN single point with density of states (6 atoms, 180 k-points, 1,440-point k-mesh for the density of states): 12 s on 16 vCPUs (AMD EPYC).", "r²SCAN+SOC single point with density of states (6 atoms, 180 k-points, 1,440-point k-mesh for the density of states): 36 s on 16 vCPUs (AMD EPYC).", "Together these used 66 vCPU-minutes."]}}